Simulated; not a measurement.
{"material": "amorphous B₆₁P₂₂Ca₁₇ oxide", "nominal_atomic_percent": {"B": 23.15, "Ca": 6.45, "O": 62.05, "P": 8.35}, "how_its_cells_were_made": "The learned potential PET-MAD-S 1.6 cooled 6 melts of about 102 atoms (starting temperature 2900 to 3600 K) at 79 to 98 K/ps, with its pressure corrected to DFT's, to 45% of their starting temperature, and then to 300 K in a few ps. VASP, in r²SCAN+rVV10 without spin, then relaxed each glass's atoms and volume at 0 K. Springs kept the hot anions from pairing. So fast a quench leaves more disorder than a real glass has, and the composition may really crystallise or unmix.", "cells": 6, "density": {"method": "The volume that VASP's r²SCAN+rVV10 gave after the learned potential's quench.", "known_error": "It was 4% from the measured density (root mean square) in 45 oxide glasses and dense films.", "g_per_cm3": 2.43}, "thermal_conductivity": {"method": "Calculated by the harmonic theory of Allen and Feldman, in r²SCAN+rVV10 without spin, by our plane-wave PAW DFT code. That relaxed each cell's atoms again at its volume, to 0.003 eV/Å, and found its force constants by perturbation theory, at 500 eV and Γ. They were interpolated to 4×4×4 wavevectors, with the long-ranged forces of the Born charges. A mode's diffusivity sums its couplings to the others by the heat flux, and we gave that sum's delta function a Gaussian's standard deviation of 1.7 to 1.8 meV, which is four spacings of the lower half of the modes. The modes have Bose–Einstein statistics, and the structure is frozen at every temperature. Anharmonicity, the long free paths of sound waves, any electrons' heat and a film's interfaces are left out.", "known_error": "It usually reads low, and it failed its check on films. For about 55 bulk oxide glasses at room temperature, it gave a median 0.8 of the measured value, and 0.65 to 1.1 for eight in ten. About a quarter of those were measured as diffusivities, which we multiplied by our own heat capacities. For 19 oxide and nitride films the median was 0.8 too, but that range was 0.5 to 1.6, and it predicted the changes between one laboratory's films no better than assuming none. In–Zn and In–Ga–Zn oxides read 0.45 to 0.75, and no oxide of Hf or Zr could be checked. Other temperatures are nearly unchecked, and the cold values can be much lower still, as Si₃N₄'s was at 100 K.", "numerical_tests": "In tests on three to fourteen oxide cells each, other k-points, a higher cutoff or HSE06 moved the value at 300 K by under 2%. Twice the atoms moved Al₂O₃'s by 2%, and SiO₂'s by −1 ± 8%. VASP's force constants, with our own sum, agreed within 3% in two cells.", "cautions": ["Some of these results are doubtful; see the notes after them."], "at_300_k_w_per_m_k": 0.67, "its_standard_error_over_the_cells": 0.02, "by_cell_at_300_k_w_per_m_k": {"1": 0.594, "2": 0.694, "3": 0.714, "4": 0.727, "5": 0.601, "6": 0.693}, "thermal_diffusivity_at_300_k_mm2_per_s": 0.347, "by_temperature_w_per_m_k": {"100 K": 0.356, "150 K": 0.468, "200 K": 0.552, "250 K": 0.617, "300 K": 0.67, "400 K": 0.752, "500 K": 0.809, "600 K": 0.85}, "notes_on_the_results": {"cautions": ["In cells 1 and 6, some interpolated modes away from Γ are imaginary, and are left out."]}}, "minimum_thermal_conductivity": {"method": "Cahill and Pohl's formula, for comparison, with the speeds of sound from Voigt's averages of VASP's r²SCAN+rVV10 elastic constants. For those a learned potential proposed how the ions follow a strain.", "known_error": "For about 75 oxides and nitrides, the value at 300 K was a median 1.0 times the measured one, and 0.7 to 1.6 for eight in ten. Such cells' Young's moduli average about a fifth under the measured ones, so the speeds are probably a tenth low.", "longitudinal_and_transverse_speeds_km_per_s": [5.32, 2.93], "at_300_k_w_per_m_k": 1.0, "at_high_temperature_w_per_m_k": 1.2}, "thermodynamics": {"method": "Our harmonic sums over the same r²SCAN+rVV10 modes of our DFT code, at constant volume.", "known_error": "They weren't checked against measurements. They leave out anharmonicity, expansion, the glass transition and the configurational entropy.", "heat_capacity_j_per_g_k": {"100 K": 0.306, "150 K": 0.456, "200 K": 0.585, "250 K": 0.697, "300 K": 0.794, "400 K": 0.947, "500 K": 1.06, "600 K": 1.14}, "vibrational_entropy_at_300_k_j_per_k_and_mole_of_atoms": 14.1, "zero_point_energy_mev_per_atom": 115.0}, "vibrations": {"method": "Our sums over the same harmonic r²SCAN+rVV10 modes and Allen–Feldman diffusivities of our DFT code, with the cells pooled. A participation ratio is 1 where all atoms share a mode's energy equally.", "known_error": "They weren't checked against measurements. In four cells of various glasses, VASP's wavenumbers agreed within about 5 cm⁻¹ (root mean square). So small a cell describes the lowest band poorly, and overstates a localised mode's participation ratio.", "columns": ["per cent of the modes", "their mean diffusivity in mm²/s", "per cent of the conductivity at 300 K", "their mean participation ratio at Γ", "per cent of the infrared intensity at Γ, by the Born charges of every cell"], "by_wavenumber_per_cm": {"0 to 100": [7.1, 0.667, 24.1, 0.38, 0.3], "100 to 200": [12.8, 0.446, 28.2, 0.36, 1.2], "200 to 300": [10.3, 0.343, 16.2, 0.31, 2.4], "300 to 400": [8.8, 0.246, 8.8, 0.34, 1.5], "400 to 500": [7.8, 0.242, 6.7, 0.39, 2.4], "500 to 600": [9.0, 0.245, 6.6, 0.39, 4.5], "600 to 700": [8.1, 0.171, 3.4, 0.25, 4.5], "700 to 800": [5.4, 0.17, 1.8, 0.26, 4.2], "800 to 900": [3.6, 0.175, 0.9, 0.22, 5.3], "900 to 1000": [4.2, 0.217, 1.0, 0.21, 9.1], "1000 to 1100": [4.5, 0.198, 0.8, 0.18, 11.4], "1100 to 1200": [4.7, 0.171, 0.5, 0.18, 10.8], "1200 to 1300": [4.7, 0.178, 0.4, 0.14, 15.9], "1300 to 1400": [3.9, 0.243, 0.3, 0.13, 12.7], "1400 to 1500": [3.4, 0.232, 0.2, 0.12, 8.7], "1500 to 1600": [1.7, 0.207, 0.1, 0.09, 4.7], "1600 to 1700": [0.1, 0.041, 0.0, 0.02, 0.4], "1700 to 1800": [0.1, 0.003, 0.0, 0.03, 0.0]}}, "dielectric_response": {"method": "Perturbation theory in r²SCAN+rVV10 by our DFT code, on a shifted 2×2×2 mesh, with the ions' part from the harmonic modes at Γ. One soft mode can dominate that part in a cell, so these are medians over every cell.", "known_error": "These weren't themselves checked against measurements. In 356 oxide cells both constants were a median 2% above those of a method in VASP, whose static constant erred by about 25% against measured oxides. That one was 1.6 to 1.8 times too high for five of nine films with much La or Zr, and only 0.4 to 0.6 of the four highest measured constants, those of Nb₂O₅, SrTa₂O₆, LaLuO₃ and a bismuth borate.", "electronic_dielectric_constant": 2.43, "static_dielectric_constant": 6.05, "mean_born_charges_e": {"B": 2.33, "Ca": 2.45, "O": -1.58, "P": 3.46}}, "run_times": ["r²SCAN+rVV10 relaxation, perturbation theory with a field and Allen–Feldman sums in our DFT code, 6 runs (101 to 102 atoms): 414 to 448 s each on 16 vCPUs (AMD EPYC)."]}